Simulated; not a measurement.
{"material": "amorphous Si₃N₄ on SiGe₃", "family": "amorphous insulators on silicon, germanium and other cubic channels", "design": {"channel": "SiGe3", "host": "Si", "guest": null, "share": 0.4, "nitrogen": 1}, "what": "one periodic stack of amorphous Si₃N₄ and SiGe₃(001), with two interfaces", "formula": "Ge64N104Si94", "method": "A stack is periodic, with two abrupt interfaces on SiGe₃(001), and has no native oxide, interlayer, hydrogen or fixed charge. The insulator has just enough extra anions to take the electrons of the faces' cut bonds. The channel is an unstrained, ordered cell of eight atoms, and not a random alloy. The insulator was melted and quenched between the faces by the learned potential PET-MAD, with every mass set to 25 u, under restraints that keep the channel whole, its back bonds free of anions, the anions apart and the film unpolarised. Then r²SCAN relaxed it for up to about eight steps at one k-point, with the channel's inner planes held, and lined up the two sides by the potentials at their atoms. The insulator's edges are medians over 4 cells of the glass alone, which PET-MAD quenched and r²SCAN relaxed. They are from PBE0 with 1/ε∞ of exact exchange, in one snapshot of PET-MAD's zero-point and 300 K vibrations. The channel's edges are HSE06's at r²SCAN's lattice, with the valence edge raised as spin–orbit coupling raises r²SCAN's. The code is our DFT code, but for the channel's lattice and spin–orbit shift and the glass's ε∞, which are VASP's.", "check_against_measurements": {"summary": "This method failed its check, against internal photoemission from one group on 12 channels and photoemission from seven groups on silicon. Between channels, a change in the insulator's conduction edge over the channel's valence edge was 0.68 eV off (root mean square), where 0.5 was allowed and predicting no change gives 0.70. A change of insulator was 0.69 eV off for electrons, against 0.64, and 0.87 for holes, against 0.92. Without silica, both were about twice as far off as predicting no change. Against internal photoemission, the conduction edges of insulators other than silica lay 0.5 eV too low on silicon, on average, and 0.5 eV too high on germanium. Barriers for holes were 0.7 eV too high on average, and Al₂O₃'s and HfO₂'s on silicon 0.9 to 2.3 eV too high. Nine of the alloy channels weren't compared, SiGe among them. The channel's gap, which the barrier for electrons subtracts, is unchecked, as are the density, the permittivity and the bonds.", "properties": {}}, "caveats": ["The potential feels no long-range field, and it sets where the ions near the interface end up, and so the interface's dipole. Melting eight pairs again in r²SCAN moved their mean barriers by up to 0.7 eV, and the standard errors leave that out.", "A stack has a gap if r²SCAN gives it over 0.3 eV at its one k-point. The others are averaged in, and the mean is unsound if they are the majority.", "By our own rule, a cell is partly crystallised if its cations' strongest Bragg peak is over half a perfect crystal's. Glassy ones have 0.15 to 0.4 of it, and some lie between.", "The hybrid's gaps of these glasses can miss those of real films by about 2 eV either way. Silica's is 9.9 eV against a measured 8.9 (Afanas'ev and Stesmans, 2000)."], "this_stack": {"electron_barrier_ev": null, "hole_barrier_ev": null, "r2scan_gap_at_one_k_point_ev": 0.056}, "mean_of_all_stacks": {"electron_barrier_ev": null, "hole_barrier_ev": null, "percent_with_a_gap": 0.0}, "partly_crystallised": false, "strongest_bragg_peak_of_the_cations": 0.14, "mean_atom_of_the_channel_faces": {"bonds_to_insulator_anions": 1.938, "bonds_to_insulator_cations": 0.375, "bonds_along_the_face": 0.0, "share_with_under_four_bonds": 0.0}, "largest_force_left_ev_angstrom": 0.373, "quench_ps": 13.8, "structure_from_learned_potential": {"lattice_angstrom": [[11.229, 0.0, 0.0], [0.0, 11.229, 0.0], [0.0, 0.0, 32.368]], "sites_fractional": [["Ge", 0.0101, 0.9986, 0.4414], ["Ge", 0.2183, 0.2313, 0.4332], ["Ge", 0.0723, 0.5235, 0.4455], ["Ge", 0.2337, 0.7727, 0.436], ["Ge", 0.5432, 0.014, 0.429], ["Ge", 0.7109, 0.2595, 0.4383], ["Ge", 0.5045, 0.5307, 0.4216], ["Ge", 0.7313, 0.7182, 0.4192], ["Ge", 0.3738, 0.1172, 0.3925], ["Ge", 0.3642, 0.6538, 0.3867], ["Ge", 0.8631, 0.1316, 0.399], ["Ge", 0.897, 0.5976, 0.3953], ["Si", 0.1302, 0.3828, 0.3905], ["Si", 0.111, 0.8781, 0.3887], ["Si", 0.6212, 0.3799, 0.3853], ["Si", 0.6404, 0.8812, 0.3809], ["Si", 0.246, 0.9968, 0.3482], ["Si", 0.2524, 0.5048, 0.3476], ["Si", 0.7636, 0.0095, 0.346], ["Si", 0.7553, 0.4972, 0.3477], ["Ge", 0.9965, 0.253, 0.3509], ["Ge", 0.9949, 0.7442, 0.3482], ["Ge", 0.4943, 0.2484, 0.3473], ["Ge", 0.5034, 0.7595, 0.344], ["Ge", 0.1264, 0.1236, 0.3036], ["Ge", 0.3736, 0.3764, 0.3036], ["Ge", 0.1264, 0.6236, 0.3036], ["Ge", 0.3736, 0.8764, 0.3036], ["Ge", 0.6264, 0.1236, 0.3036], ["Ge", 0.8736, 0.3764, 0.3036], ["Ge", 0.6264, 0.6236, 0.3036], ["Ge", 0.8736, 0.8764, 0.3036], ["Ge", 0.0014, 0.9986, 0.2592], ["Ge", 0.2486, 0.2514, 0.2592], ["Ge", 0.0014, 0.4986, 0.2592], ["Ge", 0.2486, 0.7514, 0.2592], ["Ge", 0.5014, 0.9986, 0.2592], ["Ge", 0.7486, 0.2514, 0.2592], ["Ge", 0.5014, 0.4986, 0.2592], ["Ge", 0.7486, 0.7514, 0.2592], ["Ge", 0.3736, 0.1236, 0.2159], ["Ge", 0.3736, 0.6236, 0.2159], ["Ge", 0.8736, 0.1236, 0.2159], ["Ge", 0.8736, 0.6236, 0.2159], ["Si", 0.1264, 0.3764, 0.2159], ["Si", 0.1264, 0.8764, 0.2159], ["Si", 0.6264, 0.3764, 0.2159], ["Si", 0.6264, 0.8764, 0.2159], ["Si", 0.2486, 0.9986, 0.1735], ["Si", 0.2486, 0.4986, 0.1735], ["Si", 0.7486, 0.9986, 0.1735], ["Si", 0.7486, 0.4986, 0.1735], ["Ge", 0.0014, 0.2514, 0.1735], ["Ge", 0.0014, 0.7514, 0.1735], ["Ge", 0.5014, 0.2514, 0.1735], ["Ge", 0.5014, 0.7514, 0.1735], ["Ge", 0.1264, 0.1236, 0.1301], ["Ge", 0.3736, 0.3764, 0.1301], ["Ge", 0.1264, 0.6236, 0.1301], ["Ge", 0.3736, 0.8764, 0.1301], ["Ge", 0.6264, 0.1236, 0.1301], ["Ge", 0.8736, 0.3764, 0.1301], ["Ge", 0.6264, 0.6236, 0.1301], ["Ge", 0.8736, 0.8764, 0.1301], ["Ge", 0.0044, 0.9968, 0.0843], ["Ge", 0.2591, 0.2427, 0.0892], ["Ge", 0.0035, 0.4958, 0.084], ["Ge", 0.2533, 0.7545, 0.0815], ["Ge", 0.506, 0.9962, 0.0823], ["Ge", 0.748, 0.2582, 0.0821], ["Ge", 0.5023, 0.5057, 0.0861], ["Ge", 0.7549, 0.7492, 0.083], ["Ge", 0.3606, 0.1116, 0.0409], ["Ge", 0.3891, 0.6304, 0.0384], ["Ge", 0.8877, 0.1333, 0.0409], ["Ge", 0.8786, 0.6171, 0.0372], ["Si", 0.1546, 0.3808, 0.0486], ["Si", 0.129, 0.8797, 0.0369], ["Si", 0.6291, 0.4004, 0.0398], ["Si", 0.652, 0.8908, 0.0382], ["Si", 0.2258, 0.0138, 0.986], ["Si", 0.2704, 0.4912, 0.9984], ["Si", 0.8077, 0.9942, 0.9921], ["Si", 0.7382, 0.5287, 0.9853], ["Ge", 0.0575, 0.235, 0.0065], ["Ge", 0.9978, 0.7546, 0.9942], ["Ge", 0.4704, 0.2788, 0.0109], ["Ge", 0.5495, 0.7439, 0.9962], ["Si", 0.9321, 0.9715, 0.6094], ["N", 0.5522, 0.455, 0.9169], ["N", 0.0343, 0.4547, 0.4958], ["Si", 0.0776, 0.3239, 0.7004], ["N", 0.6114, 0.0858, 0.7526], ["Si", 0.7396, 0.9309, 0.855], ["Si", 0.2925, 0.453, 0.8285], ["Si", 0.0021, 0.6689, 0.7912], ["Si", 0.7516, 0.1425, 0.7355], ["N", 0.2676, 0.8866, 0.477], ["Si", 0.7929, 0.6657, 0.6711], ["N", 0.5244, 0.5449, 0.7469], ["N", 0.4587, 0.7313, 0.7977], ["N", 0.9395, 0.5847, 0.8328], ["Si", 0.2605, 0.0426, 0.5816], ["Si", 0.7969, 0.5335, 0.8251], ["Si", 0.0638, 0.1388, 0.5695], ["N", 0.1757, 0.0581, 0.5387], ["N", 0.7672, 0.8148, 0.4672], ["N", 0.051, 0.5645, 0.7541], ["N", 0.2032, 0.5782, 0.966], ["N", 0.8035, 0.9451, 0.6351], ["N", 0.5949, 0.9161, 0.8364], ["N", 0.5725, 0.6857, 0.8766], ["Si", 0.6556, 0.9548, 0.7274], ["Si", 0.7631, 0.7706, 0.7816], ["Si", 0.5618, 0.3762, 0.5603], ["N", 0.1131, 0.6659, 0.6368], ["N", 0.0847, 0.4159, 0.6568], ["Si", 0.0469, 0.5525, 0.8696], ["N", 0.6028, 0.4819, 0.5248], ["Si", 0.5265, 0.5901, 0.5013], ["Si", 0.3834, 0.4323, 0.6358], ["Si", 0.4666, 0.0873, 0.7722], ["Si", 0.1797, 0.5464, 0.6609], ["N", 0.596, 0.1495, 0.4588], ["N", 0.3119, 0.9484, 0.9535], ["N", 0.9958, 0.2638, 0.817], ["Si", 0.9038, 0.3106, 0.777], ["N", 0.3967, 0.0932, 0.5965], ["Si", 0.0667, 0.8025, 0.8702], ["N", 0.0034, 0.8899, 0.4968], ["N", 0.4782, 0.7071, 0.61], ["N", 0.6866, 0.2397, 0.899], ["N", 0.8622, 0.6081, 0.6267], ["N", 0.647, 0.484, 0.6043], ["N", 0.5381, 0.2476, 0.9613], ["N", 0.9903, 0.5164, 0.9164], ["Si", 0.1669, 0.6025, 0.5912], ["Si", 0.8143, 0.1534, 0.9023], ["N", 0.8317, 0.4849, 0.5474], ["Si", 0.2567, 0.6185, 0.5135], ["N", 0.2637, 0.4716, 0.5304], ["Si", 0.5729, 0.5951, 0.6291], ["Si", 0.55, 0.1801, 0.9155], ["Si", 0.3329, 0.0043, 0.7188], ["Si", 0.6823, 0.5461, 0.7524], ["Si", 0.9375, 0.3842, 0.9352], ["N", 0.177, 0.7028, 0.5505], ["N", 0.3665, 0.387, 0.9786], ["Si", 0.3338, 0.2122, 0.8566], ["Si", 0.9143, 0.1164, 0.8147], ["N", 0.3474, 0.2914, 0.6625], ["Si", 0.406, 0.224, 0.621], ["N", 0.5275, 0.8925, 0.4696], ["Si", 0.5086, 0.1593, 0.504], ["N", 0.0834, 0.2915, 0.5649], ["N", 0.7514, 0.8433, 0.9008], ["N", 0.4228, 0.9417, 0.7544], ["Si", 0.2309, 0.0381, 0.4896], ["N", 0.8144, 0.4444, 0.7796], ["Si", 0.4267, 0.9158, 0.9249], ["N", 0.2532, 0.9722, 0.6793], ["N", 0.708, 0.4777, 0.8631], ["Si", 0.708, 0.1564, 0.5667], ["N", 0.1488, 0.4546, 0.8502], ["Si", 0.4823, 0.9994, 0.857], ["N", 0.8853, 0.8671, 0.9771], ["Si", 0.1997, 0.5108, 0.7458], ["N", 0.4654, 0.2932, 0.5222], ["Si", 0.1361, 0.057, 0.6649], ["Si", 0.3632, 0.3847, 0.4992], ["N", 0.5782, 0.917, 0.6082], ["N", 0.7555, 0.2339, 0.6948], ["N", 0.4096, 0.8932, 0.5509], ["N", 0.1186, 0.6768, 0.8906], ["N", 0.2918, 0.5419, 0.7852], ["N", 0.2694, 0.5171, 0.618], ["Si", 0.892, 0.7937, 0.4926], ["Si", 0.4748, 0.7481, 0.5595], ["N", 0.5883, 0.9456, 0.6803], ["N", 0.1271, 0.1212, 0.9687], ["N", 0.3989, 0.8744, 0.8722], ["N", 0.7905, 0.4233, 0.9491], ["Si", 0.7364, 0.4078, 0.5163], ["Si", 0.6246, 0.7868, 0.4853], ["N", 0.4787, 0.518, 0.6626], ["N", 0.6465, 0.8212, 0.7512], ["N", 0.4267, 0.2627, 0.8939], ["Si", 0.7804, 0.2534, 0.6467], ["N", 0.9367, 0.2475, 0.9069], ["N", 0.5931, 0.0795, 0.5429], ["Si", 0.1448, 0.3735, 0.5213], ["N", 0.4254, 0.1086, 0.8255], ["Si", 0.9565, 0.8816, 0.7967], ["Si", 0.4499, 0.3562, 0.9362], ["Si", 0.8806, 0.9266, 0.6817], ["Si", 0.2753, 0.2471, 0.7099], ["N", 0.2771, 0.3032, 0.8195], ["N", 0.0042, 0.0182, 0.7934], ["N", 0.7111, 0.6318, 0.7959], ["Si", 0.4915, 0.8035, 0.7512], ["N", 0.1834, 0.6382, 0.4652], ["N", 0.0471, 0.5132, 0.5773], ["N", 0.6014, 0.6492, 0.4534], ["N", 0.8128, 0.0474, 0.9415], ["Si", 0.4277, 0.5994, 0.7028], ["N", 0.2388, 0.3023, 0.4842], ["Si", 0.404, 0.9167, 0.4976], ["N", 0.4433, 0.5048, 0.8379], ["Si", 0.0878, 0.211, 0.9257], ["Si", 0.1288, 0.3006, 0.8406], ["N", 0.3833, 0.0705, 0.4946], ["N", 0.9032, 0.7732, 0.6763], ["Si", 0.6419, 0.749, 0.9206], ["N", 0.0596, 0.3331, 0.961], ["Si", 0.5026, 0.7896, 0.8455], ["N", 0.3605, 0.1474, 0.7365], ["Si", 0.5426, 0.8104, 0.6527], ["N", 0.135, 0.0996, 0.4549], ["N", 0.7899, 0.5653, 0.7131], ["N", 0.8182, 0.0691, 0.8573], ["N", 0.4323, 0.4884, 0.4689], ["N", 0.4535, 0.7492, 0.7021], ["Si", 0.9629, 0.5367, 0.5334], ["N", 0.6895, 0.1521, 0.6193], ["N", 0.4568, 0.3469, 0.5989], ["N", 0.1772, 0.2075, 0.8809], ["N", 0.1988, 0.364, 0.7314], ["Si", 0.6681, 0.0009, 0.6385], ["N", 0.9478, 0.6851, 0.5212], ["N", 0.6049, 0.7289, 0.5314], ["Si", 0.5592, 0.535, 0.8718], ["Si", 0.0492, 0.7913, 0.5429], ["N", 0.1543, 0.0941, 0.6124], ["N", 0.6524, 0.6993, 0.6575], ["N", 0.5172, 0.0386, 0.9064], ["Si", 0.8749, 0.9072, 0.9255], ["N", 0.0011, 0.9929, 0.659], ["N", 0.8225, 0.1873, 0.7781], ["N", 0.8676, 0.354, 0.6194], ["N", 0.0691, 0.7866, 0.8177], ["N", 0.9092, 0.7589, 0.763], ["N", 0.7789, 0.3694, 0.4693], ["N", 0.9887, 0.8327, 0.5903], ["N", 0.5261, 0.8186, 0.9462], ["N", 0.694, 0.2936, 0.5499], ["Si", 0.972, 0.7207, 0.6312], ["Si", 0.4389, 0.5823, 0.7916], ["Si", 0.0864, 0.6235, 0.941], ["N", 0.8016, 0.9954, 0.7204], ["Si", 0.7968, 0.4906, 0.5998], ["Si", 0.5038, 0.9941, 0.5744], ["N", 0.9219, 0.0869, 0.5744], ["N", 0.2687, 0.5731, 0.7033], ["N", 0.8158, 0.8627, 0.8181], ["N", 0.9976, 0.9013, 0.8968], ["Si", 0.6925, 0.3909, 0.9084], ["N", 0.6702, 0.6536, 0.9641], ["Si", 0.9131, 0.4992, 0.7381], ["N", 0.1379, 0.1862, 0.6931], ["N", 0.4008, 0.6652, 0.5208], ["N", 0.9554, 0.3557, 0.7287], ["Si", 0.0219, 0.3855, 0.6071]]}, "structure_after_r2scan": {"lattice_angstrom": [[11.229, 0.0, 0.0], [0.0, 11.229, 0.0], [0.0, 0.0, 32.368]], "sites_fractional": [["Ge", 0.0033, 0.9859, 0.4433], ["Ge", 0.2099, 0.2159, 0.4331], ["Ge", 0.0609, 0.5119, 0.4466], ["Ge", 0.2247, 0.7595, 0.4374], ["Ge", 0.5384, 0.9991, 0.4298], ["Ge", 0.7, 0.2529, 0.4424], ["Ge", 0.4992, 0.5204, 0.4228], ["Ge", 0.7269, 0.7089, 0.4194], ["Ge", 0.3719, 0.1083, 0.3937], ["Ge", 0.3605, 0.646, 0.3883], ["Ge", 0.8561, 0.1258, 0.402], ["Ge", 0.8934, 0.5948, 0.3949], ["Si", 0.1251, 0.3729, 0.3913], ["Si", 0.1065, 0.8698, 0.3898], ["Si", 0.6176, 0.3722, 0.3871], ["Si", 0.6373, 0.8724, 0.3808], ["Si", 0.2421, 0.9925, 0.3487], ["Si", 0.2477, 0.4999, 0.348], ["Si", 0.7603, 0.0055, 0.3468], ["Si", 0.7505, 0.4908, 0.3479], ["Ge", 0.9907, 0.2472, 0.3512], ["Ge", 0.9921, 0.741, 0.3475], ["Ge", 0.4916, 0.2434, 0.3475], ["Ge", 0.4976, 0.7536, 0.3444], ["Ge", 0.1264, 0.1236, 0.3036], ["Ge", 0.3736, 0.3764, 0.3036], ["Ge", 0.1264, 0.6236, 0.3036], ["Ge", 0.3736, 0.8764, 0.3036], ["Ge", 0.6264, 0.1236, 0.3036], ["Ge", 0.8736, 0.3764, 0.3036], ["Ge", 0.6264, 0.6236, 0.3036], ["Ge", 0.8736, 0.8764, 0.3036], ["Ge", 0.0014, 0.9986, 0.2592], ["Ge", 0.2486, 0.2514, 0.2592], ["Ge", 0.0014, 0.4986, 0.2592], ["Ge", 0.2486, 0.7514, 0.2592], ["Ge", 0.5014, 0.9986, 0.2592], ["Ge", 0.7486, 0.2514, 0.2592], ["Ge", 0.5014, 0.4986, 0.2592], ["Ge", 0.7486, 0.7514, 0.2592], ["Ge", 0.3736, 0.1236, 0.2159], ["Ge", 0.3736, 0.6236, 0.2159], ["Ge", 0.8736, 0.1236, 0.2159], ["Ge", 0.8736, 0.6236, 0.2159], ["Si", 0.1264, 0.3764, 0.2159], ["Si", 0.1264, 0.8764, 0.2159], ["Si", 0.6264, 0.3764, 0.2159], ["Si", 0.6264, 0.8764, 0.2159], ["Si", 0.2486, 0.9986, 0.1735], ["Si", 0.2486, 0.4986, 0.1735], ["Si", 0.7486, 0.9986, 0.1735], ["Si", 0.7486, 0.4986, 0.1735], ["Ge", 0.0014, 0.2514, 0.1735], ["Ge", 0.0014, 0.7514, 0.1735], ["Ge", 0.5014, 0.2514, 0.1735], ["Ge", 0.5014, 0.7514, 0.1735], ["Ge", 0.1264, 0.1236, 0.1301], ["Ge", 0.3736, 0.3764, 0.1301], ["Ge", 0.1264, 0.6236, 0.1301], ["Ge", 0.3736, 0.8764, 0.1301], ["Ge", 0.6264, 0.1236, 0.1301], ["Ge", 0.8736, 0.3764, 0.1301], ["Ge", 0.6264, 0.6236, 0.1301], ["Ge", 0.8736, 0.8764, 0.1301], ["Ge", 0.0018, 0.9966, 0.0848], ["Ge", 0.2575, 0.2419, 0.0898], ["Ge", 0.0009, 0.4961, 0.085], ["Ge", 0.2498, 0.7547, 0.0825], ["Ge", 0.5038, 0.996, 0.0833], ["Ge", 0.7462, 0.2582, 0.0832], ["Ge", 0.4996, 0.5057, 0.0866], ["Ge", 0.7539, 0.7484, 0.0836], ["Ge", 0.3547, 0.1071, 0.0415], ["Ge", 0.3809, 0.6279, 0.0394], ["Ge", 0.8806, 0.1308, 0.0416], ["Ge", 0.8715, 0.6117, 0.0378], ["Si", 0.1479, 0.3778, 0.0503], ["Si", 0.1208, 0.8745, 0.038], ["Si", 0.6238, 0.3958, 0.0408], ["Si", 0.645, 0.8868, 0.0393], ["Si", 0.2162, 0.0062, 0.9881], ["Si", 0.2614, 0.4848, 0.0005], ["Si", 0.7985, 0.9892, 0.9938], ["Si", 0.7271, 0.5202, 0.9877], ["Ge", 0.0519, 0.2309, 0.0082], ["Ge", 0.9886, 0.7501, 0.995], ["Ge", 0.4649, 0.2742, 0.0129], ["Ge", 0.5411, 0.7389, 0.9984], ["Si", 0.9121, 0.9684, 0.6103], ["N", 0.54, 0.446, 0.9187], ["N", 0.0171, 0.4476, 0.4974], ["Si", 0.067, 0.3172, 0.7021], ["N", 0.5916, 0.0834, 0.7549], ["Si", 0.7257, 0.9216, 0.857], ["Si", 0.2802, 0.4421, 0.83], ["Si", 0.9913, 0.663, 0.7926], ["Si", 0.724, 0.1531, 0.7353], ["N", 0.2562, 0.8698, 0.4794], ["Si", 0.7876, 0.6623, 0.6746], ["N", 0.514, 0.5351, 0.7488], ["N", 0.4478, 0.721, 0.7994], ["N", 0.928, 0.5793, 0.8344], ["Si", 0.2446, 0.0579, 0.5836], ["Si", 0.7857, 0.5266, 0.8267], ["Si", 0.042, 0.1327, 0.5698], ["N", 0.1616, 0.0518, 0.54], ["N", 0.7565, 0.803, 0.4683], ["N", 0.0408, 0.5565, 0.7561], ["N", 0.1833, 0.5665, 0.9696], ["N", 0.7819, 0.9481, 0.6357], ["N", 0.5809, 0.9062, 0.839], ["N", 0.5601, 0.6758, 0.8789], ["Si", 0.6415, 0.9537, 0.7306], ["Si", 0.7501, 0.7629, 0.7835], ["Si", 0.5315, 0.3425, 0.5552], ["N", 0.1049, 0.6609, 0.6386], ["N", 0.0772, 0.41, 0.6589], ["Si", 0.0348, 0.5449, 0.8711], ["N", 0.5826, 0.4703, 0.5349], ["Si", 0.5162, 0.5738, 0.5043], ["Si", 0.3715, 0.4178, 0.6361], ["Si", 0.4474, 0.0774, 0.774], ["Si", 0.1707, 0.5398, 0.6626], ["N", 0.5872, 0.1342, 0.4607], ["N", 0.2997, 0.9344, 0.9564], ["N", 0.9788, 0.2556, 0.819], ["Si", 0.8898, 0.303, 0.7784], ["N", 0.3858, 0.0821, 0.5977], ["Si", 0.0556, 0.795, 0.872], ["N", 0.9928, 0.8794, 0.4972], ["N", 0.4868, 0.6791, 0.6102], ["N", 0.673, 0.2307, 0.9011], ["N", 0.8592, 0.6086, 0.6304], ["N", 0.6705, 0.4492, 0.6293], ["N", 0.5229, 0.2368, 0.9626], ["N", 0.9766, 0.5091, 0.9179], ["Si", 0.1541, 0.5938, 0.5929], ["Si", 0.8008, 0.1449, 0.9036], ["N", 0.8158, 0.4803, 0.553], ["Si", 0.2442, 0.6078, 0.515], ["N", 0.2499, 0.459, 0.5305], ["Si", 0.5726, 0.572, 0.637], ["Si", 0.5351, 0.1707, 0.9166], ["Si", 0.3169, 0.9929, 0.7195], ["Si", 0.6731, 0.537, 0.7539], ["Si", 0.9247, 0.3766, 0.9367], ["N", 0.1638, 0.6924, 0.5518], ["N", 0.3587, 0.3817, 0.9815], ["Si", 0.3176, 0.2014, 0.8584], ["Si", 0.8931, 0.1097, 0.8153], ["N", 0.346, 0.2757, 0.6635], ["Si", 0.4274, 0.2073, 0.6254], ["N", 0.5162, 0.8756, 0.4694], ["Si", 0.4988, 0.1364, 0.5051], ["N", 0.067, 0.2838, 0.5648], ["N", 0.7389, 0.836, 0.9034], ["N", 0.4062, 0.931, 0.7558], ["Si", 0.2219, 0.0221, 0.4917], ["N", 0.8048, 0.4376, 0.7816], ["Si", 0.4134, 0.9045, 0.9268], ["N", 0.2337, 0.9642, 0.6804], ["N", 0.697, 0.4695, 0.8649], ["Si", 0.6921, 0.144, 0.5727], ["N", 0.1366, 0.4455, 0.8522], ["Si", 0.4667, 0.9882, 0.8589], ["N", 0.8746, 0.8612, 0.9795], ["Si", 0.1888, 0.502, 0.7475], ["N", 0.4442, 0.2718, 0.5197], ["Si", 0.1191, 0.0525, 0.6658], ["Si", 0.3461, 0.3736, 0.498], ["N", 0.5574, 0.9037, 0.6132], ["N", 0.7151, 0.2586, 0.6987], ["N", 0.4085, 0.8693, 0.5517], ["N", 0.1063, 0.6689, 0.8926], ["N", 0.2807, 0.5318, 0.7871], ["N", 0.259, 0.5081, 0.6194], ["Si", 0.8812, 0.782, 0.4933], ["Si", 0.4701, 0.7269, 0.561], ["N", 0.5725, 0.9345, 0.6842], ["N", 0.1188, 0.1155, 0.9709], ["N", 0.385, 0.8624, 0.8745], ["N", 0.7782, 0.4144, 0.9511], ["Si", 0.72, 0.3992, 0.5238], ["Si", 0.6134, 0.7679, 0.4841], ["N", 0.4641, 0.5016, 0.6656], ["N", 0.6346, 0.8189, 0.7542], ["N", 0.4102, 0.254, 0.8957], ["Si", 0.7275, 0.3036, 0.6505], ["N", 0.9235, 0.2388, 0.9092], ["N", 0.5818, 0.064, 0.5459], ["Si", 0.1282, 0.3638, 0.5215], ["N", 0.4076, 0.0971, 0.8277], ["Si", 0.9425, 0.874, 0.7992], ["Si", 0.437, 0.3469, 0.9378], ["Si", 0.861, 0.9322, 0.6824], ["Si", 0.2649, 0.238, 0.7102], ["N", 0.2619, 0.2925, 0.8211], ["N", 0.9848, 0.0116, 0.7952], ["N", 0.6989, 0.6237, 0.7975], ["Si", 0.4799, 0.7949, 0.753], ["N", 0.1733, 0.6252, 0.4663], ["N", 0.0347, 0.504, 0.5794], ["N", 0.5986, 0.6328, 0.4528], ["N", 0.8033, 0.0406, 0.9432], ["Si", 0.4154, 0.5871, 0.705], ["N", 0.221, 0.2952, 0.4829], ["Si", 0.3947, 0.8956, 0.4995], ["N", 0.4313, 0.4939, 0.8398], ["Si", 0.0751, 0.2026, 0.9272], ["Si", 0.1133, 0.2913, 0.8421], ["N", 0.3736, 0.0495, 0.4975], ["N", 0.8898, 0.7782, 0.6781], ["Si", 0.6302, 0.74, 0.9224], ["N", 0.0475, 0.326, 0.9626], ["Si", 0.4896, 0.7786, 0.8474], ["N", 0.343, 0.1352, 0.7381], ["Si", 0.5342, 0.7968, 0.6565], ["N", 0.1309, 0.0836, 0.4554], ["N", 0.7843, 0.5615, 0.716], ["N", 0.8022, 0.0611, 0.8588], ["N", 0.4307, 0.4727, 0.4707], ["N", 0.4432, 0.7372, 0.7039], ["Si", 0.9477, 0.5283, 0.5361], ["N", 0.6419, 0.1536, 0.6246], ["N", 0.4499, 0.3365, 0.5995], ["N", 0.1623, 0.1976, 0.8826], ["N", 0.1894, 0.3555, 0.7327], ["Si", 0.6438, 0.9985, 0.6426], ["N", 0.9345, 0.6774, 0.5241], ["N", 0.5952, 0.7066, 0.5299], ["Si", 0.5477, 0.5251, 0.8734], ["Si", 0.0372, 0.7829, 0.5449], ["N", 0.1332, 0.0953, 0.6136], ["N", 0.6442, 0.6867, 0.663], ["N", 0.4998, 0.0292, 0.9083], ["Si", 0.8635, 0.8993, 0.9272], ["N", 0.9818, 0.9947, 0.6593], ["N", 0.8028, 0.184, 0.7789], ["N", 0.8652, 0.3443, 0.6233], ["N", 0.057, 0.7809, 0.8197], ["N", 0.8973, 0.7537, 0.765], ["N", 0.7561, 0.3642, 0.4756], ["N", 0.9779, 0.8313, 0.5921], ["N", 0.5145, 0.8091, 0.9482], ["N", 0.6739, 0.28, 0.554], ["Si", 0.9653, 0.7229, 0.6341], ["Si", 0.4284, 0.5719, 0.7934], ["Si", 0.0714, 0.6167, 0.9425], ["N", 0.7811, 0.0058, 0.7196], ["Si", 0.8051, 0.4824, 0.6068], ["Si", 0.4894, 0.9757, 0.5763], ["N", 0.8974, 0.0828, 0.5749], ["N", 0.2574, 0.5653, 0.7054], ["N", 0.8031, 0.8517, 0.821], ["N", 0.9874, 0.8933, 0.8993], ["Si", 0.6799, 0.382, 0.91], ["N", 0.6597, 0.6463, 0.9669], ["Si", 0.9041, 0.491, 0.74], ["N", 0.1262, 0.1798, 0.6944], ["N", 0.389, 0.6492, 0.5222], ["N", 0.9442, 0.3471, 0.7304], ["Si", 0.0128, 0.3744, 0.6095]]}, "definitions": "The barrier for holes is the channel's valence edge less the insulator's, and that for electrons is the insulator's conduction edge less the channel's. By our own rule, the glass's valence edge passes over one filled level for every 20 anions, which in oxides usually puts it 0.2 to 0.7 eV under the highest, and with nitrogen can put it further. Its conduction edge passes over up to as many empty levels that are spread over fewer than ten atoms.", "notes_on_the_results": {"why_null": "Most of this design's stacks have no gap, so charge can cross their interfaces and pin the line-up. The mean barriers are left null, as are those of each stack with no gap."}, "run_times": ["r²SCAN and HSE06 on the channel's crystal in our DFT code (8 atoms): 227 s on 16 vCPUs (AMD EPYC).", "melt, quench and vibrations of the glass with PET-MAD, 6 runs (133 atoms): 1,193 to 2,616 s each on 4 vCPUs (AMD EPYC, Intel Xeon).", "r²SCAN relaxation of the glass in our DFT code, 4 runs (133 atoms): 79 to 290 s each on 16 vCPUs (AMD EPYC, Intel Xeon).", "levels of the glass in our DFT code, once with HSE06 and twice with dielectric-dependent PBE0, 4 runs (133 atoms): 159 to 554 s each on 16 vCPUs (AMD EPYC).", "r²SCAN relaxation of the glass in our DFT code, with no result, 2 runs: 426 to 489 s each on 16 vCPUs (AMD EPYC, Intel Xeon).", "melt and quench of the insulator on the channel with PET-MAD, 10 runs (262 atoms): 1,150 to 2,037 s each on 16 vCPUs (AMD EPYC).", "r²SCAN relaxation of the stack in our DFT code, 10 runs (262 atoms): 220 to 588 s each on 16 vCPUs (Intel Xeon)."]}